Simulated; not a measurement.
{"formula": "Mo5SiB2", "space_group": "I4/mcm", "property": "surface energy and work function", "of": {"face": "(1 1 0)", "terminations": ["2 Mo, with Mo2Si2 at 0.72 Å beneath it as cut", "B, with Mo4B2 at 1.02 Å beneath it as cut"]}, "method": {"name": "r²SCAN on a slab", "program": "dft", "known_error": "In our r²SCAN tests, work functions were 0.2 eV too low on average and up to 0.7 (37 faces of 16 crystals), and five elements' mean surface energies within 21% of measurement; compounds' are untested."}, "notes": ["The surface stress is rough: in our test on one face of a metal, it went from 0.8 to 1.9 N/m with the mesh and the thickness.", "The cut breaks 38.1 Mo–Mo (2.73 to 3.18 Å), 21.2 Mo–B (2.32 to 2.40 Å) and 8.5 Mo–Si (2.56 Å) bonds per nm², for the two new faces together.", "The slab's two sides differ, so its energy and stress are their means, and any pair of numbers is in the order of the terminations.", "The slab is bare and stoichiometric. A learned potential (PET-OMat) chose its cut and starting positions, from which r²SCAN relaxed it, with its middle held. A reconstruction may have been missed, and no other thickness was tried."], "values": {"mean_surface_energy_J_per_m2": 3.05, "work_function_eV": [4.46, 4.76], "mean_tensile_surface_stress_averaged_over_directions_N_per_m": 2.8, "outer_atoms_move_out_from_slab_middle_A": [{"Mo": -0.34}, {"B": -0.29}]}, "structure": {"cell": {"a": 6.021, "c": 11.098}, "sites": [["Mo", "4c", 0, 0, 0], ["Mo", "16l", 0.1653, 0.6653, 0.1389], ["Si", "4a", 0, 0, 0.25], ["B", "8h", 0.3804, 0.8804, 0]], "relaxed_in": "r²SCAN", "starting_structure": "a measured one from the Crystallography Open Database", "slab": {"atoms": 48, "thickness_A": 12.8, "surface_cell": {"a": 6.99, "b": 6.99, "gamma": 105.0}}}, "ground_state": {"method": "r²SCAN", "program": "dft", "energy_above_hull_meV_per_atom": 3, "magnetic_order": "none"}, "notes_on_the_results": {"notes": ["Another cut of this face gives 3.1 J/m², as the mean of its two sides."]}, "run_times": {"this_property": ["The learned potential PET-OMat, first guess at the structure, which DFT may not use (16 atoms): 9 s on 4 vCPUs (AMD EPYC).", "The learned potential PET-OMat, screening and relaxations of candidate slabs, 3 runs (at most 112 atoms): from 71 s (1 face) to 2.9 min (13 faces) on 16 vCPUs (AMD EPYC), summing to 5.5 min.", "r²SCAN relaxation in a fixed cell (32 atoms, 36 k-points, cell with vacuum, 5 steps): 72 s on 4 vCPUs (Intel Xeon 6975P-C).", "r²SCAN relaxation in a fixed cell, 6 runs (cell with vacuum): from 26 s (64 atoms, 25 k-points, 6 steps) to 3.6 min (96 atoms, 18 k-points, 7 steps) on 16 vCPUs (AMD EPYC), summing to 9.1 min.", "r²SCAN single point, 2 runs: 38 s (32 atoms, 81 k-points, cell with vacuum) and 53 s (16 atoms, 972 k-points) on 4 vCPUs (Intel Xeon 6975P-C).", "r²SCAN single point, 10 runs: from 19 s (16 atoms, 1,024 k-points) to 3.7 min (96 atoms, 32 k-points, cell with vacuum) on 16 vCPUs, summing to 14 min.", "r²SCAN single point (32 atoms, 588 k-points): 5 s on one H100 GPU.", "Together these used 7.9 vCPU-hours and 5 s of an H100.", "These runs were for 7 cuts of its faces together."]}}